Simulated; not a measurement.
{"formula": "Pd2TiSn", "space_group": "Fm-3m", "property": "relaxed structure and ground state", "method": {"name": "vdW-DF2", "program": "VASP 6.6.1", "in_general": "The crystal is relaxed with density functional theory in VASP, a plane-wave PAW code, using vdW-DF2, a nonlocal van der Waals functional, with spin. DFT starts from a learned potential's guess (PET-MAD or PET-OMat) where that lies near the starting structure, and from the starting structure too where the guess goes far. A few collinear magnetic orders are tried wherever a moment survives, and the relaxation keeps the starting symmetry unless such an order lowers it. All this is at 0 K, for perfectly ordered crystals, without zero-point energy, spin–orbit coupling or a Hubbard U. VASP gives the energies, forces and stresses, and our own optimiser moves the atoms and the cell, with the stress corrected for the finite cutoff."}, "values": {"volume_Å3_per_atom": 18.37, "density_g_per_cm3": 8.57, "formation_energy_eV_per_atom": -0.413, "band_gap_eV": 0.0, "magnetic_order": "none"}, "structure": {"cell": {"a": 6.649}, "sites": [["Pd", "8c", 0.25, 0.25, 0.25], ["Ti", "4a", 0, 0, 0], ["Sn", "4b", 0.5, 0.5, 0.5]], "relaxed_in": "vdW-DF2", "starting_structure": "a calculated one from the Materials Cloud three-dimensional crystals database, as copied in the data set Massive Atomic Diversity", "before_relaxation": {"space_group": "Fm-3m", "cell": {"a": 6.374}, "sites": [["Pd", "8c", 0.25, 0.25, 0.25], ["Ti", "4a", 0, 0, 0], ["Sn", "4b", 0.5, 0.5, 0.5]]}}, "notes_on_the_results": {"notes": ["Relaxed Pd₂TiSn: space group Fm-3m, 4 atoms in the primitive cell, 18.37 Å³ per atom, 8.57 g/cm³", "Neighbours: Pd has 4 Ti at 2.88 Å, 4 Sn at 2.88 Å and 6 Pd at 3.32 Å. Ti has 8 Pd at 2.88 Å and 6 Sn at 3.32 Å. Sn has 8 Pd at 2.88 Å and 6 Ti at 3.32 Å.", "Formation energy: −0.413 eV per atom, from fcc Pd (space group Fm-3m, ferromagnetic in vdW-DF2, unlike the real metal), hcp Ti (space group P6_3/mmc) and grey Sn (space group Fd-3m).", "Magnetism: no moments. No lower state came from starting with parallel spins.", "Band gap (vdW-DF2): none, so it is a metal. The density of states at the Fermi level, averaged over about 0.1 eV, is 0.69 per eV per atom."]}, "run_times": {"this_calculation": ["VASP, vdW-DF2 single point, 3 runs (4 atoms, light settings): from 27 s (4×4×4 k-mesh, spin-polarised) to 34 s (7×7×7 k-mesh, spin-polarised) on 16 vCPUs (AMD EPYC), summing to 93 s.", "The learned potential PET-OMat, finite-difference Hessian to precondition DFT's relaxation, 2 runs (4 atoms): 7 s each on 4 vCPUs (Intel Xeon).", "VASP, vdW-DF2 relaxation, 2 runs (4 atoms, 3 steps): 81 s (7×7×7 k-mesh) and 2.8 min (12×12×12 k-mesh) on 16 vCPUs (AMD EPYC).", "VASP, vdW-DF2 single point with band energies (4 atoms, 9×9×9 k-mesh, bands at 68 k-points): 64 s on 16 vCPUs (AMD EPYC).", "Together these used 1.8 vCPU-hours."]}}